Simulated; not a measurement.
{"subject": "Diffusion of one Nb adatom on Ru(0001)", "series": ["Adatoms on Ru(0001), in which the adatom changes", "Nb adatoms on metals' close-packed faces, in which the substrate's metal changes"], "substrate": "The cell has Ru₆₄ and one adatom, in 10.79 × 10.79 Å at 60°, and is 21.9 Å high. It was cut from the hcp crystal (a = 2.697 Å in r²SCAN+rVV10, and r²SCAN+rVV10's c/a of 1.577), with close-packed rows along x, and its lowest 32 atoms are held. The clean slab was relaxed in each semilocal method, also from one random shake, which found nothing lower by over 0.02 eV. No other reconstruction was tried, whatever the real face does.", "method": {"r²SCAN+rVV10": "Plane-wave PAW in the DFT code, with a cutoff of 450 eV (the middle of a smooth one), 3 × 3 k-points centred on Γ, Gaussian smearing of 0.15 eV extrapolated to zero, and a dipole correction. Sites and saddles were run without spin, unless a test of each found a lower magnetic state. Each site and saddle is converged to 0.03 eV/Å on DFT's own forces, and each saddle's DFT curvature along its path is negative or nearly zero, unless a doubt says otherwise. Forces had an SCF tolerance of 1e-6 eV an atom, which is looser than the default. Each energy had the default, and the program's search for lower electronic states.", "PBEsol": "Converged in the same way at its own lattice constant (-0.2%), with a cutoff of 420 eV. Its points began at r²SCAN+rVV10's, and it had no search of its own for other sites or paths.", "RPBE": "Converged in the same way at its own lattice constant (+1.4%), with a cutoff of 420 eV. Its points began at r²SCAN+rVV10's, and it had no search of its own for other sites or paths.", "search": "The learned potential PET-MAD-S v1.6.0 and then PET-OMAD-S v1.0.0, corrected to this case's 11 r²SCAN+rVV10 points, proposed the structures. From 6 unlike places it found 2 sites and traced 2 paths between sites, and 1 exchange with one surface atom, of which DFT followed the lowest if it came within about 0.6 eV of the hops. Every energy here is DFT's, but which sites a saddle joins, and the stability of each point in other directions, rest on that corrected potential. An exchange that DFT didn't follow can still end far below the adatom's lowest site.", "left_out": "The energies have no zero-point or thermal part, and no spin–orbit coupling. The cell is neutral, and the surface has no defects but those named."}, "known_errors": ["Against 87 measured barriers on flat faces, mostly of metals, r²SCAN+rVV10's median error is 26% (0.08 eV), more often too high than too low, which misses our mark of 20%. Between cases that share an adatom or a substrate and differ by over 0.1 eV, it has the right order in 169 of 186 pairs, with a mean error of 47% of the mean difference. The measurements have errors too, and those of different laboratories sometimes differ severalfold. On the 67 that all three have, the median errors are 25% in r²SCAN+rVV10, 26% in PBEsol and 19% in RPBE.", "Against 26 measured adsorption energies of metal atoms, nearly all on metals, r²SCAN+rVV10's median error is 26% (0.53 eV; always guessing the measured median gives 15%), and it binds too strongly in 21. That misses our mark of 10%.", "A harder search from other starts, begun on another potential, was made for 24 random cases of this sort. It changed none of 31 barriers by over 0.03 eV, and 2 more had a value in only one of the searches. Rearranged structures are only met by chance, and it met one over 0.1 eV below the usual search's lowest in 1 of those cases. In one its lowest site was 1.6 eV (20%) higher.", "In 15 random cases on flat metals, two more layers with a finer k-mesh and more vacuum changed barriers by a mean of 0.01 eV (2% of their mean size) and at most 0.03 eV, and adsorption energies by a mean of 0.04 eV (1% or less of their mean size) and at most 0.14 eV. In 1 case the larger cell gave no barrier. In one more the two cells' lowest sites were unlike structures, 2.8 eV apart.", "In 11 random cases on flat metals, a wider cell changed barriers by a mean of 0.01 eV (3% of their mean size) and at most 0.07 eV, and adsorption energies by a mean of 0.04 eV (1% of their mean size) and at most 0.11 eV. In one more the two cells' lowest sites were unlike structures, 1.1 eV apart."], "meanings": "An adsorption energy is from the clean slab and the free atom, and is negative where the atom binds. A barrier for hopping is the highest saddle on the lowest route that was found from the adatom's lowest site to a copy of it, less that site's energy. A structure counts as rearranged, and not as a site, if an atom of the slab has left its place, or if the adatom lies over 2 Å below where it would touch the slab from above (by covalent radii).", "doubts": ["Some of these results are doubtful; see the notes after them."], "energies_eV": {"barrier for hopping, in the easiest direction": {"r²SCAN+rVV10": 0.521, "PBEsol": 0.512, "RPBE": 0.479}, "adsorption energy": {"r²SCAN+rVV10": -6.864, "PBEsol": -7.657, "RPBE": -6.393}}, "agreement_between_methods": ["The barrier for hopping spans 0.042 eV among these 3 methods, or 8% of their mean size.", "The adsorption energy spans 1.264 eV among these 3 methods, or 18% of their mean size.", "They agree on the sign of each energy that more than one of them gives."], "rates_per_second": {"about": "At 25, 100, 250 and 400 °C, for crossing one copy of that saddle from the site that its barrier counts from, by transition-state theory with no tunnelling or recrossing. Every method takes r²SCAN+rVV10's prefactors, which treat the adatom alone, on a held slab, as a quantum harmonic oscillator. The prefactors haven't been checked against measurements, and an error of 0.1 eV in a barrier changes a rate 49-fold at 25 °C and 5.6-fold at 400 °C.", "hopping, in the easiest direction": {"prefactor": "2.7e12, 2.7e12, 2.7e12, 2.7e12 (from vibrations of 3.1, 3.1 and 7.5 THz at the site, and 3.7 and 7.3 THz across the saddle)", "r²SCAN+rVV10": "4.2e3, 2.5e5, 2.6e7, 3.4e8", "PBEsol": "6.0e3, 3.3e5, 3.2e7, 4.0e8", "RPBE": "2.2e4, 9.2e5, 6.6e7, 7.0e8", "fastest_over_slowest": "5.1, 3.7, 2.5, 2.1"}}, "routes_in_r²SCAN+rVV10": {"barrier for hopping, in the easiest direction": "Routes of this height span the whole plane. On the corrected potential one of them has 2 moves, of 1.6 and 1.6 Å, and advances by (2.7, 0.0) Å."}, "sites_and_saddles_in_r²SCAN+rVV10": {"lowest site": {"place": "an hcp hollow (above an atom of the second layer)", "nearest_neighbours_A": "3 Ru at 2.39", "height_over_the_clean_slab's_outermost_atom_A": 1.79, "most_displaced_atom_of_the_slab": "Ru, by 0.13 Å", "adatom's_Bader_charge_e": 0.88, "adatom's_Hirshfeld_moment_muB": 0.0, "change_in_the_work_function_eV": -0.82, "atoms_around_the_adatom_A": "Nb 0.00 0.00 0.00; Ru 1.44 -0.83 -1.72; Ru -1.44 -0.83 -1.72; Ru 0.00 1.66 -1.72; Ru 0.00 -3.12 -1.78; Ru -2.70 1.56 -1.78; Ru 2.70 1.56 -1.78; Ru 0.00 0.00 -3.87"}, "saddle of the hop": {"energy_over_the_lowest_site_eV": 0.521, "place": "0.3 Å from a bridge", "nearest_neighbours_A": "2 Ru at 2.31, 1 Ru at 2.67", "height_over_the_clean_slab's_outermost_atom_A": 1.82, "most_displaced_atom_of_the_slab": "Ru, by 0.14 Å", "adatom's_Bader_charge_e": 0.87, "adatom's_Hirshfeld_moment_muB": 0.0, "change_in_the_work_function_eV": -0.82, "adatom's_rough_share_of_the_motion_along_the_path": 0.94, "atoms_around_the_adatom_A": "Nb 0.00 0.00 0.00; Ru -0.48 -1.42 -1.76; Ru 0.99 1.13 -1.76; Ru -1.77 1.02 -1.71; Ru 2.30 -1.33 -1.77; Ru -0.42 3.36 -1.80; Ru -3.12 -1.32 -1.80; Ru 0.93 -0.54 -3.89"}, "other site 1": {"energy_over_the_lowest_site_eV": 0.469, "place": "an fcc hollow (above no atom of the second layer)", "nearest_neighbours_A": "3 Ru at 2.39", "height_over_the_clean_slab's_outermost_atom_A": 1.84, "most_displaced_atom_of_the_slab": "Ru, by 0.11 Å", "adatom's_Bader_charge_e": 0.89, "adatom's_Hirshfeld_moment_muB": 0.0, "change_in_the_work_function_eV": -0.82, "atoms_around_the_adatom_A": "Nb 0.00 0.00 0.00; Ru 1.41 0.81 -1.75; Ru -1.41 0.81 -1.75; Ru 0.00 -1.63 -1.75; Ru 0.00 3.12 -1.81; Ru 2.70 -1.56 -1.81; Ru -2.71 -1.56 -1.81"}}, "clean_surface": {"work_function_eV": {"r²SCAN+rVV10": 5.15, "PBEsol": 5.18, "RPBE": 4.85}, "top_layer's_d_band_centre_from_the_Fermi_level_eV": {"r²SCAN+rVV10": {"Ru": -1.57}}}, "free_atom": {"moment_muB": {"r²SCAN+rVV10": 5.0, "PBEsol": 5.0, "RPBE": 5.0}, "has_fractional_occupations_in": ["PBEsol"]}, "notes_on_the_results": {"doubts": ["For the saddle of the hop, the program warned in r²SCAN+rVV10 that it couldn't rule out a lower magnetic state."]}, "run_times": ["r²SCAN+rVV10 relaxation of a bulk metal in the DFT code (2 atoms): 12 s on 8 vCPUs (AMD EPYC).", "r²SCAN+rVV10 relaxation of a clean slab (64 atoms): 898 s on 16 vCPUs (AMD EPYC).", "search for sites and paths on the learned potential PET-MAD-S v1.6.0 (65 atoms): 182 s on 8 vCPUs (AMD EPYC).", "r²SCAN+rVV10 single points that steer the search in the DFT code, 2 runs (65 atoms): 299 to 373 s each on 16 vCPUs (AMD EPYC 9755, Intel Xeon 6975P-C).", "search for sites and paths on the learned potential PET-OMAD-S v1.0.0, corrected to the DFT points so far, 3 runs (65 atoms): 72 to 128 s each on 8 vCPUs (AMD EPYC, Intel Xeon).", "r²SCAN+rVV10 points that settle a minimum, and its search for lower states, in the DFT code, 2 runs (65 atoms): 1,177 to 1,336 s each on 16 vCPUs (AMD EPYC, AMD EPYC 9755).", "r²SCAN+rVV10 points that settle a saddle, and its search for lower states, in the DFT code (65 atoms): 1,477 s on 16 vCPUs (Intel Xeon 6975P-C).", "r²SCAN+rVV10 single point of a clean slab, with the search for lower states, in the DFT code (64 atoms): 752 s on 16 vCPUs (AMD EPYC).", "r²SCAN+rVV10 states of a free atom in the DFT code (1 atoms): 89 s on 8 vCPUs (AMD EPYC).", "r²SCAN+rVV10 single points for the adatom's vibrations in the DFT code, 2 runs (65 atoms): 216 to 877 s each on 16 vCPUs (Intel Xeon).", "PBEsol relaxation of a bulk metal in the DFT code (2 atoms): 8 s on 8 vCPUs (AMD EPYC).", "PBEsol relaxation of a clean slab, 2 runs (64 atoms): 13 to 207 s each on 16 vCPUs (AMD EPYC).", "PBEsol single point of a clean slab, with the search for lower states, in the DFT code (64 atoms): 151 s on 16 vCPUs (AMD EPYC).", "PBEsol states of a free atom in the DFT code (1 atoms): 28 s on 8 vCPUs (AMD EPYC).", "PBEsol points that settle a minimum, and its search for lower states, in the DFT code (65 atoms): 668 s on 16 vCPUs (Intel Xeon).", "PBEsol points that settle a saddle, and its search for lower states, in the DFT code (65 atoms): 273 s on 16 vCPUs (Intel Xeon).", "RPBE relaxation of a bulk metal in the DFT code (2 atoms): 8 s on 8 vCPUs (AMD EPYC).", "RPBE relaxation of a clean slab, 2 runs (64 atoms): 14 to 187 s each on 16 vCPUs (AMD EPYC).", "RPBE single point of a clean slab, with the search for lower states, in the DFT code (64 atoms): 196 s on 16 vCPUs (AMD EPYC).", "RPBE states of a free atom in the DFT code (1 atoms): 17 s on 8 vCPUs (AMD EPYC).", "RPBE points that settle a minimum, and its search for lower states, in the DFT code (65 atoms): 371 s on 16 vCPUs (Intel Xeon).", "RPBE points that settle a saddle, and its search for lower states, in the DFT code (65 atoms): 846 s on 16 vCPUs (Intel Xeon)."]}